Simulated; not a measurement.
{"formula": "Cs2K(CO3)2", "space_group": "C2/m", "property": "phonon spectrum", "method": {"name": "harmonic phonons by finite displacements in r²SCAN", "program": "Our DFT code for the forces and phonopy 4.13 for the interpolation, with our own scripts for the force constants and sums", "known_error": "In our tests of r²SCAN, 11 of 136 crystals with a measured structure had an imaginary mode, and in 7 crystals whose lowest mode was at 20i to 73i cm⁻¹, VASP's lay within 9 cm⁻¹ of it."}, "notes": ["The electrons are smeared by 0.15 eV, which weakens any anomaly that comes from the Fermi surface.", "The zone's boundary is listed only where a wave doubles the cell.", "r²SCAN can invent an imaginary mode in a magnetic metal: in our test it gave a stable ferromagnet (hcp Co) a large one, in two programs.", "The k-points can move a metal's low modes far: in our tests a denser mesh raised one by half in one metal, and made a large imaginary one real in another.", "The spectrum is that of this magnetic state, and weak moments that the real metal lacks could hide an instability.", "A negative frequency is an imaginary one.", "Wavevectors q are in the reciprocal axes of the conventional cell.", "The remaining notes are on the crystal's structure and ground state.", "r²SCAN can give a metal moments that are too large, or that the real one lacks, and can choose the wrong order."], "caution": "Some of these results are doubtful; see the notes after them.", "structure": {"cell": {"a": 10.703, "b": 6.035, "c": 7.19, "beta": 120.7}, "sites": [["Cs", "4i", 0.2155, 0, 0.6711], ["K", "2a", 0, 0, 0], ["C", "4i", 0.4229, 0, 0.2385], ["O", "4i", 0.2938, 0, 0.2062], ["O", "8j", 0.0129, 0.3162, 0.7476]], "relaxed_in": "r²SCAN", "starting_structure": "a calculated one from the Alexandria database"}, "values": {"has_imaginary_modes": null, "highest_frequency_cm-1": 1373, "optical_frequencies_at_gamma_cm-1": [25, 31, 53, 58, 93, 98, 101, 102, 111, 121, 134, 134, 139, 140, 147, 148, 172, 183, 574, 575, 577, 578, 834, 849, 1035, 1085, 1344, 1349, 1351, 1353], "frequencies_at_zone_boundary_cm-1": {"q = (1/2, 1/2, 0)": [12, 28, 38, 53, 58, 65, 71, 89, 93, 96, 100, 102, 110, 131, 138, 143, 147, 150, 172, 174, 177, 577, 578, 580, 581, 834, 849, 1034, 1046, 1345, 1352, 1356, 1373], "q = (0, 0, 1/2)": [18, 30, 33, 33, 39, 48, 84, 90, 91, 101, 106, 106, 110, 115, 140, 142, 148, 148, 153, 172, 177, 573, 576, 577, 578, 834, 848, 1057, 1061, 1344, 1345, 1351, 1356], "q = (1, 0, 1/2)": [25, 34, 36, 55, 60, 61, 78, 89, 92, 98, 103, 104, 109, 132, 138, 144, 149, 150, 168, 170, 178, 575, 577, 581, 583, 834, 848, 1034, 1049, 1349, 1351, 1356, 1369], "q = (1/2, 1/2, 1/2)": [26, 36, 42, 51, 60, 62, 75, 83, 94, 97, 99, 116, 118, 134, 139, 141, 144, 144, 166, 171, 182, 577, 578, 580, 582, 834, 848, 1038, 1042, 1349, 1356, 1359, 1360], "q = (1, 0, 0)": [31, 38, 41, 50, 58, 65, 76, 87, 91, 97, 98, 113, 115, 126, 134, 141, 148, 148, 166, 172, 185, 575, 578, 580, 584, 833, 849, 1037, 1042, 1347, 1356, 1359, 1364]}, "dispersion_cm-1": {"(ζ, 0, 0)": {"ζ = 0": [0, 0, 0, 25, 31, 53, 58, 93, 98, 101, 102, 111, 121, 134, 134, 139, 140, 147, 148, 172, 183, 574, 575, 577, 578, 834, 849, 1035, 1085, 1343, 1349, 1351, 1353], "ζ = 1/6*": [-5, 7, 22, 30, 32, 51, 60, 93, 98, 101, 104, 109, 120, 132, 136, 139, 141, 147, 150, 172, 183, 574, 575, 577, 579, 834, 849, 1035, 1082, 1344, 1349, 1352, 1353], "ζ = 1/2*": [20, 22, 32, 43, 45, 63, 64, 91, 94, 100, 100, 106, 115, 133, 135, 140, 143, 149, 159, 171, 184, 574, 577, 578, 581, 833, 849, 1036, 1064, 1346, 1351, 1356, 1359], "ζ = 1": [31, 38, 41, 50, 58, 65, 76, 87, 91, 97, 98, 113, 115, 126, 134, 141, 148, 148, 166, 172, 185, 575, 578, 580, 584, 833, 849, 1037, 1042, 1347, 1356, 1359, 1364]}, "(0, ζ, 0)": {"ζ = 0": [0, 0, 0, 25, 31, 53, 58, 93, 98, 101, 102, 111, 121, 134, 134, 139, 140, 147, 148, 172, 183, 574, 575, 577, 578, 834, 849, 1035, 1085, 1343, 1349, 1351, 1353], "ζ = 1/6*": [-13, 11, 25, 34, 35, 54, 59, 92, 97, 101, 103, 111, 121, 130, 135, 135, 145, 147, 151, 173, 182, 574, 576, 578, 578, 834, 849, 1034, 1077, 1344, 1350, 1352, 1357], "ζ = 1/2*": [19, 30, 40, 48, 52, 68, 69, 90, 94, 100, 103, 105, 118, 120, 136, 138, 149, 156, 166, 175, 178, 578, 578, 579, 581, 833, 849, 1033, 1047, 1346, 1352, 1358, 1371], "ζ = 1": [31, 38, 41, 50, 58, 65, 76, 87, 91, 97, 98, 113, 115, 126, 134, 141, 148, 148, 166, 172, 185, 575, 578, 580, 584, 833, 849, 1037, 1042, 1347, 1356, 1359, 1364]}, "(0, 0, ζ)": {"ζ = 0": [0, 0, 0, 25, 31, 53, 58, 93, 98, 101, 102, 111, 121, 134, 134, 139, 140, 147, 148, 172, 183, 574, 575, 577, 578, 834, 849, 1035, 1085, 1343, 1349, 1351, 1353], "ζ = 1/12*": [-3, 6, 11, 28, 31, 53, 59, 93, 97, 101, 102, 111, 120, 132, 135, 140, 140, 147, 148, 172, 183, 574, 575, 577, 578, 834, 849, 1036, 1084, 1344, 1348, 1352, 1353], "ζ = 1/4*": [13, 17, 26, 33, 35, 51, 67, 91, 93, 102, 103, 112, 115, 125, 137, 143, 144, 148, 149, 172, 180, 573, 575, 577, 578, 834, 849, 1042, 1077, 1344, 1346, 1352, 1354], "ζ = 1/2": [18, 30, 33, 33, 39, 48, 84, 90, 91, 101, 106, 106, 110, 115, 140, 142, 148, 148, 153, 172, 177, 573, 576, 577, 578, 834, 848, 1057, 1061, 1344, 1345, 1351, 1356]}}, "density_of_states": {"bin_width_cm-1": 100, "percent_of_modes": [30, 34, 0, 0, 0, 12, 0, 0, 6, 0, 6, 0, 0, 12], "percent_imaginary": 0.1}, "mean_frequency_cm-1": null, "zero_point_energy_meV_per_atom": null, "vibrational_entropy_J_per_K_mol_atoms": null, "isochoric_heat_capacity_J_per_K_mol_atoms": null}, "ground_state": {"method": "r²SCAN", "program": "our DFT code", "energy_above_hull_meV_per_atom": 17, "magnetic_order": "ferromagnetic", "kind_of_order_is_decided_in_this_method": false}, "notes_on_the_results": {"notes": ["The force constants are from frozen waves at 6 distinct wavevectors, on a superlattice that is at least 12 Å across. The softest waves were calculated again with more k-points. One more wave was calculated, where the interpolation was imaginary. One further wave was calculated apart, and the interpolation doesn't use it.", "It isn't settled whether any mode is imaginary. The lowest calculated mode is 5i cm⁻¹ at q = (0, 1/4, 0). That mode's stiffness is within the calculation's noise of zero. It has 64% of its kinetic energy on Cs and 28% on O, and moves the atoms mostly along c. O moves furthest.", "The sums over the modes don't count as values, since they need every mode to be real, which is in doubt. With every imaginary mode, which is 0.1% of all, taken as a real one of the same size, the sums over the zone give a mean frequency of 414 cm⁻¹, a zero-point energy of 76.9 meV per atom, and at 298 K an entropy of 30.7 and a heat capacity of 18.0 J/(K·mol of atoms). The lowest gap in the spectrum runs from 185 to 573 cm⁻¹.", "It's calculated as a metal, without LO–TO splitting, so if the real crystal has a gap, the top of each band of modes may be too low.", "The forces are those of its calculated ferromagnetic order at 0 K.", "The dispersion's lines are in the reciprocal axes of the conventional cell, and run from Γ up to the wave that doubles the primitive cell. A point with * is interpolated, which is least sure for the lowest branches, and can make a real mode imaginary. A mode with * that lies below the lowest calculated one may be the interpolation's own error. Here the interpolation may well make the lowest modes too soft.", "The remaining notes are on the crystal's structure and ground state.", "The magnetic order is undecided, since a rougher run with opposed spins, which are slight within the atomic spheres, ended near or below parallel spins and wasn't followed up.", "The ground state's Fermi level lies less than 0.1 eV above a gap of about 0.6 eV, with 1 electron between them for every 11 atoms, and about 0.1 eV below a gap of about 5.0 eV, with 1 hole between them for every 11 atoms. The crystal's carriers and moments are those of holes in its anions' p bands. A functional without exact exchange spreads such holes too far, and so can a hybrid on the same symmetric structure. A real crystal would probably trap them, on single anions or in bonds between two, and not be a magnetic metal."]}, "run_times": {"this_property": ["Our DFT code, r²SCAN single point, 173 runs (spin-polarised): from 14 s (11 atoms, 288 k-points) to 7.6 min (88 atoms, 40 k-points) on 16 vCPUs, summing to 4.6 h.", "Our DFT code, r²SCAN single point, 9 runs (88 atoms, 96 k-points, spin-polarised): 3.1 to 7.2 min each on 32 vCPUs, summing to 49 min.", "phonopy, phonon spectrum and thermal properties from given force constants (11 atoms): 3 s on 4 vCPUs (AMD EPYC).", "phonopy, phonon density of states from given force constants (11 atoms): 1 s on 4 vCPUs (AMD EPYC).", "phonopy, phonon dispersion from given force constants (11 atoms): 1 s on 4 vCPUs (AMD EPYC).", "Together these used 99 vCPU-hours."]}}